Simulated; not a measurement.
{"subject": "A step of wet etching: the Ge–H bond of GeH(SiH₃)F–H, attacked in water by HO₂⁻, as an oxidant, with 3 further water molecules", "context": "The cluster is a free molecule that stands for one site of SiGe, with no lattice to hold it. The etchant is met in the SC-1 clean. Clusters and etchants are crossed systematically, so this needn't be a workable etch, and one step's rate isn't a film's etch rate.", "cluster_smiles": "[F][GeH:1]([SiH3])[H:2]", "etchant_smiles": "[O-:3][OH:4]", "numbered_atoms": "1 is the centre, 2 leaves it, and 3 or an atom like it attacks, and parts from 4. Protons on N, O, S and halogens are free to move, so the names are of the starting forms.", "total_charge": -1, "method": {"search": "A learned potential (OrbMol-v2), with a correction for the solvent that we fitted to DFT, searched at random for the complexes, intermediates and saddles, with protons passing directly or by way of the other molecules. It kept only paths on which the named etchant breaks the named bond, though a water may bind the centre too, and which leave the cluster's other bonds whole. So an attack by another of the molecules, on another bond or on a capping group may be faster. Most of that search ran on a quicker network that we taught to copy the potential, which then refined the lowest. All structures are closed shells, so no path by way of radicals, or of the solid's own electrons and holes, was searched.", "structures_and_vibrations": "B3LYP-D4 in PySCF, in a C-PCM continuum of water with SMD's radii (but at least 2 Å for metals), then converged the lowest candidates, followed each saddle downhill to both its ends by relaxations in short steps, and gave the vibrations, by differences of its forces. Its basis is def2-SVP on H to F, and def2-TZVP on heavier atoms without the main groups' f functions, with diffuse functions on N, chalcogens and halogens. Every structure, vibration and energy here is from DFT or beyond. ", "energies": "Final energies are single points by PySCF, in the def2-TZVPD basis with density fitting, in SMD's continuum of water at 25 °C, with SMD18's radii for Br and I and at least 2 Å for each metal. Elements past Kr have def2's scalar-relativistic core potentials, and there is no other relativity, no spin–orbit coupling and no counterpoise correction. The second continuum is C-PCM, with 1.2 times the van der Waals radii (1.32 Å for H, and at least 2.4 Å for metals) and no surface tensions. The values in a vacuum are on the same structures. There most ions with two or more negative charges don't bind their last electrons, which only the basis holds in. CCSD(T) is a composite estimate of its basis limit in a vacuum, with ωB97M-V's solvation energy added: Hartree–Fock in quadruple zeta, MP2's correlation extrapolated from triple and quadruple zeta (both by PySCF), and Psi4's DLPNO-CCSD(T) less its local MP2 in triple zeta, with its normal cut-offs, but for a tight one on pairs and looser ones on triples. The bases are jun-cc-pV(n+d)Z for H, B to F and Al to Cl, cc-pwCVnZ for the d block, and aug-cc-pwCVnZ less its highest diffuse shell for the heavier p block, with core potentials from Cu on. The d block's outer cores and the heavier p block's d shells are correlated, and other cores are frozen. On 14 small reactions of ours, the local approximation was 0.014 eV (0.6% of their mean size) from canonical CCSD(T) on average, and at most 0.04 eV (3%), and bound every complex a little too weakly.", "charges_and_bond_orders": "Charges, Wiberg's bond orders (both in intrinsic atomic orbitals) and frontier levels are ωB97M-V's in SMD. Atoms are numbered by their lines in that point's own structure, and angles are in degrees.", "free_energies": "A free energy adds to each method's energy the zero-point and thermal terms of a rigid rotor and harmonic oscillator, with Grimme's free-rotor entropy for soft modes, at 1 mol/L. Each state is the lowest arrangement that was found for it, with no symmetry number or entropy of conformers, so values are for one bond. Changes of conformer and of hydrogen bonds, the moves of protons away from an intermediate's centre or within the reactants' and products' complexes, and a metal's uptake of water are all taken to be fast.", "barriers_and_rates": "The barrier is the largest rise in free energy along the path, from the separate reactants, their complex, or any intermediate that is reached before that rise's top. B3LYP-D4, with estimated thermal terms, judges which minima off the path are so reached. But where such a minimum seemed deep enough to raise the barrier, and its way in lay within about 30 kJ/mol of that top, ωB97M-V at 25 °C settles it for all methods. Every method's barrier is along the path that is lowest by ωB97M-V, which needn't be its own lowest. Rates are Eyring's, with no tunnelling or recrossing. The continuum is that of pure water at 25 °C at every temperature, which is a rough stand-in for a hot or concentrated bath, and its own entropy is counted in the energy. Bringing molecules together costs a gas's entropy here, so a barrier from the separate reactants probably grows too fast with temperature, by roughly 15 kJ/mol in 100 K, and these rates give no reliable activation energy."}, "known_errors": "These calculations missed their check against measurements, in every method. On 31 measured rates of molecules in water, ωB97M-V's barriers are 13 kJ/mol (17%) off on average, which is over a hundredfold in rate. It orders 49 of 53 clearly different pairs of molecules' rates rightly, but its differences are about as far off as the measured ones are large. Against 19 etch rates of Si, Ge and their compounds, each taken as one site's barrier, it's 27 kJ/mol (30%) off, and orders only 16 of 21 clear pairs rightly, so it doesn't predict selectivities. Its 22 activation energies are 30 kJ/mol (51%) too low on average. No molecule tested an oxidation, fluoride's attack on Si, or any bond of Si or Ge but Si–O, and nothing tested HfO₂, ZrO₂, a low-k film or any III–V compound but AlN. For bonds of Ge, ωB97M-V rightly makes SiGe slower than Si in TMAH, but with a barrier 40 kJ/mol (46%) too high. That of Ge in H₂O₂ is 57 (83%) too high, which wrongly makes it slower than Si there, though it really etches far faster. In our oxidations by peroxides, ωB97M-V is on average 14 kJ/mol (about 12% of the barrier) above CCSD(T) at 100 highest saddles whose O–O is over 1.7 Å, by up to 49, but on average level with it at 292 shorter ones. So a barrier with a long O–O is probably too high, and its choice between two mechanisms with unlike O–O lengths is unreliable. The products' complex is the lowest oxidised form that was found, which may lie further steps beyond the last saddle. In our own tests, three new searches in place of the one, with an earlier and less thorough way of following them up, moved 102 barriers by 4 kJ/mol (6%) on average, 13 of them by over 10, and by at most 26. Converging and vibrating the structures again in a triple-zeta basis on every atom moved 21 smaller cases' barriers by 1.2 kJ/mol (1.4%) on average, and by at most 4. The forces leave out the grid's response. Adding it, on a finer grid, moved 34 structures' free energies by 0.3 kJ/mol on average (0.4% of a typical barrier), and by at most 3.", "separate_reactants": {"about": "The zero of every level is the cluster alone at 1 mol/L, and the etchant together with its waters at 1 mol/L, each in the continuum. The etchant's waters are arranged as in a further search, for forms with fewer hydrogen bonds, whose softer vibrations lower the free energy. ", "cluster": {"centre": "Ge2", "centre's_charge": 0.73, "centre's_neighbours": [{"atoms": "Ge2–H4", "group": "H, which leaves", "length_ang": 1.538, "bond_order": 0.94, "charge": -0.09}, {"atoms": "Ge2–F1", "group": "F", "length_ang": 1.818, "bond_order": 0.58, "charge": -0.61, "hydrogen_bonds_accepted": 0, "angle_from_the_leaving_atom": 103}, {"atoms": "Ge2–Si3", "group": "SiH₃", "length_ang": 2.395, "bond_order": 0.97, "charge": 0.43, "angle_from_the_leaving_atom": 116}, {"atoms": "Ge2–H5", "group": "H", "length_ang": 1.538, "bond_order": 0.94, "charge": -0.09, "angle_from_the_leaving_atom": 112}], "highest_filled_eV": -10.237, "lowest_empty_eV": 0.957}, "etchant_with_its_waters": {"molecules": "HO₂⁻ + 3 H₂O", "highest_filled_eV": -8.871, "imaginary_modes_counted_as_real_per_cm": ["54i"]}}, "mechanism": "oxidation in several steps", "lowest_path_found": [{"point": "the reactants' complex", "molecules": "GeSiH₅F + HO₂⁻ + 3 H₂O", "free_energy_at_25_C_kJ_per_mol": {"ωB97M-V": 31.2, "PBE0-D3(BJ)": 31.5, "r²SCAN-D4": 29.1, "LC-ωPBE-D3(BJ)": 33.7, "CCSD(T)": 32.2, "ωB97M-V in C-PCM": 39.0}, "energy_without_thermal_terms_by_ωB97M-V_kJ_per_mol": -24.2, "centre": "Ge2", "centre's_charge": 0.72, "centre's_neighbours": [{"atoms": "Ge2–H4", "group": "H, which leaves", "length_ang": 1.538, "bond_order": 0.95, "charge": -0.08}, {"atoms": "Ge2–F1", "group": "F", "length_ang": 1.829, "bond_order": 0.56, "charge": -0.58, "hydrogen_bonds_accepted": 1, "angle_from_the_leaving_atom": 102}, {"atoms": "Ge2–Si3", "group": "SiH₃", "length_ang": 2.395, "bond_order": 0.97, "charge": 0.43, "angle_from_the_leaving_atom": 116}, {"atoms": "Ge2–H10", "group": "H", "length_ang": 1.537, "bond_order": 0.94, "charge": -0.09, "angle_from_the_leaving_atom": 112}]}, {"point": "held point 1", "what": "No lower saddle was found for this part, in which Ge2–O5 forms. In its place this is the structure relaxed with Ge2–O5 held apart, from which DFT falls to the bonded side when it's let go.", "force_left_on_that_bond_eV_per_ang": 0.11, "free_energy_at_25_C_kJ_per_mol": {"ωB97M-V": 31.4, "PBE0-D3(BJ)": 32.7, "r²SCAN-D4": 30.8, "LC-ωPBE-D3(BJ)": 32.4, "CCSD(T)": 34.0, "ωB97M-V in C-PCM": 35.5}, "energy_without_thermal_terms_by_ωB97M-V_kJ_per_mol": -24.0, "centre": "Ge2", "centre's_charge": 0.72, "centre's_neighbours": [{"atoms": "Ge2–H4", "group": "H, which leaves", "length_ang": 1.537, "bond_order": 0.94, "charge": -0.09}, {"atoms": "Ge2–F1", "group": "F", "length_ang": 1.823, "bond_order": 0.58, "charge": -0.61, "hydrogen_bonds_accepted": 0, "angle_from_the_leaving_atom": 102}, {"atoms": "Ge2–Si3", "group": "SiH₃", "length_ang": 2.392, "bond_order": 0.97, "charge": 0.42, "angle_from_the_leaving_atom": 118}, {"atoms": "Ge2–O5", "group": "O(O)", "length_ang": 3.456, "bond_order": 0, "charge": -0.55, "hydrogen_bonds_accepted": 3, "angle_from_the_leaving_atom": 68}, {"atoms": "Ge2–H10", "group": "H", "length_ang": 1.539, "bond_order": 0.94, "charge": -0.09, "angle_from_the_leaving_atom": 112}]}, {"point": "intermediate 1", "what": "an adduct", "molecules": "GeSiH₆O₂F⁻ + 3 H₂O", "free_energy_at_25_C_kJ_per_mol": {"ωB97M-V": -5.8, "PBE0-D3(BJ)": -0.5, "r²SCAN-D4": -6.9, "LC-ωPBE-D3(BJ)": -0.6, "CCSD(T)": 3.4, "ωB97M-V in C-PCM": -12.3}, "energy_without_thermal_terms_by_ωB97M-V_kJ_per_mol": -76.9, "centre": "Ge2", "centre's_charge": 0.67, "centre's_neighbours": [{"atoms": "Ge2–H4", "group": "H, which leaves", "length_ang": 1.539, "bond_order": 0.92, "charge": -0.11}, {"atoms": "Ge2–F1", "group": "F", "length_ang": 2.06, "bond_order": 0.31, "charge": -0.68, "hydrogen_bonds_accepted": 1, "angle_from_the_leaving_atom": 88}, {"atoms": "Ge2–Si3", "group": "SiH₃", "length_ang": 2.389, "bond_order": 0.97, "charge": 0.39, "angle_from_the_leaving_atom": 123}, {"atoms": "Ge2–O5", "group": "O(O)", "length_ang": 2.018, "bond_order": 0.45, "charge": -0.54, "hydrogen_bonds_accepted": 1, "angle_from_the_leaving_atom": 86}, {"atoms": "Ge2–H10", "group": "H", "length_ang": 1.539, "bond_order": 0.94, "charge": -0.11, "angle_from_the_leaving_atom": 117}]}, {"point": "saddle 1", "what": "Between the two ends of its descents, H4–O6 forms, Ge2–H4 breaks, O5–O6 breaks and H16 moves from O7 to O5.", "unstable_mode_per_cm": "826i", "that_mode_mostly_changes": ["H4–O6"], "free_energy_at_25_C_kJ_per_mol": {"ωB97M-V": 116.8, "PBE0-D3(BJ)": 100.8, "r²SCAN-D4": 62.7, "LC-ωPBE-D3(BJ)": 145.7, "CCSD(T)": 105.1, "ωB97M-V in C-PCM": 110.4}, "energy_without_thermal_terms_by_ωB97M-V_kJ_per_mol": 50.0, "centre": "Ge2", "centre's_charge": 0.84, "centre's_neighbours": [{"atoms": "Ge2–H4", "group": "H, which leaves", "length_ang": 1.702, "bond_order": 0.54, "charge": -0.09}, {"atoms": "Ge2–F1", "group": "F", "length_ang": 1.906, "bond_order": 0.43, "charge": -0.63, "hydrogen_bonds_accepted": 1, "angle_from_the_leaving_atom": 148}, {"atoms": "Ge2–Si3", "group": "SiH₃", "length_ang": 2.399, "bond_order": 0.94, "charge": 0.4, "angle_from_the_leaving_atom": 101}, {"atoms": "Ge2–O6", "group": "O(O)", "length_ang": 1.873, "bond_order": 0.63, "charge": -0.55, "hydrogen_bonds_accepted": 1, "angle_from_the_leaving_atom": 55}, {"atoms": "Ge2–H10", "group": "H", "length_ang": 1.544, "bond_order": 0.91, "charge": -0.11, "angle_from_the_leaving_atom": 100}], "other_changing_bonds": [{"atoms": "H4–O6", "length_ang": 1.654, "bond_order": 0.26}, {"atoms": "O5–O6", "length_ang": 1.758, "bond_order": 0.65}]}, {"point": "the products' complex", "molecules": "GeSiH₆O₂F⁻ + 3 H₂O", "free_energy_at_25_C_kJ_per_mol": {"ωB97M-V": -375.2, "PBE0-D3(BJ)": -365.4, "r²SCAN-D4": -372.3, "LC-ωPBE-D3(BJ)": -371.6, "CCSD(T)": -374.8, "ωB97M-V in C-PCM": -372.8}, "energy_without_thermal_terms_by_ωB97M-V_kJ_per_mol": -457.6, "centre": "Ge2", "centre's_charge": 1.03, "centre's_neighbours": [{"atoms": "Ge2–H4", "group": "H(O), which leaves", "length_ang": 2.337, "bond_order": 0, "charge": 0.39}, {"atoms": "Ge2–F1", "group": "F", "length_ang": 2.116, "bond_order": 0.28, "charge": -0.69, "hydrogen_bonds_accepted": 1}, {"atoms": "Ge2–Si3", "group": "SiH₃", "length_ang": 2.386, "bond_order": 0.94, "charge": 0.4}, {"atoms": "Ge2–O5", "group": "OH", "length_ang": 1.909, "bond_order": 0.59, "charge": -0.9, "hydrogen_bonds_accepted": 1}, {"atoms": "Ge2–O6", "group": "OH", "length_ang": 1.848, "bond_order": 0.67, "charge": -0.85, "hydrogen_bonds_accepted": 1}, {"atoms": "Ge2–H10", "group": "H", "length_ang": 1.539, "bond_order": 0.9, "charge": -0.12}]}], "barrier": {"at_25_C_kJ_per_mol": {"ωB97M-V": 122.6, "PBE0-D3(BJ)": 101.3, "r²SCAN-D4": 69.6, "LC-ωPBE-D3(BJ)": 146.3, "CCSD(T)": 105.1, "ωB97M-V in C-PCM": 122.7}, "range_over_the_methods_kJ_per_mol": 76.7, "that_range_as_percent_of_ωB97M-V's_barrier": 63, "by_ωB97M-V_it_runs": "from intermediate 1 to saddle 1", "its_parts_by_ωB97M-V_kJ_per_mol": {"energy_in_a_vacuum": 122.7, "the_continuum": 4.2, "zero_point_energy": -7.5, "thermal_enthalpy": -2.5, "minus_T_times_entropy": 5.7}, "the_same_rise_by_the_structures'_B3LYP-D4_kJ_per_mol": 98.0}, "rates": [{"celsius": 25, "barrier_by_ωB97M-V_kJ_per_mol": 122.6, "log10_of_the_rate_per_second_with_1_mol_per_L_of_etchant": {"ωB97M-V": -8.7, "PBE0-D3(BJ)": -5.0, "r²SCAN-D4": 0.6, "LC-ωPBE-D3(BJ)": -12.8, "CCSD(T)": -5.6, "ωB97M-V in C-PCM": -8.7}, "log10_of_the_dilute_rate_constant_from_the_separate_reactants_by_ωB97M-V_L_per_mol_s": -7.7}, {"celsius": 80, "barrier_by_ωB97M-V_kJ_per_mol": 127.9, "log10_of_the_rate_per_second_with_1_mol_per_L_of_etchant": {"ωB97M-V": -6.1, "PBE0-D3(BJ)": -3.7, "r²SCAN-D4": 2.0, "LC-ωPBE-D3(BJ)": -10.3, "CCSD(T)": -4.3, "ωB97M-V in C-PCM": -5.4}}], "other_minima": [{"point": "intermediate 2", "what": "an adduct", "molecules": "GeSiH₆OF⁻ + H₂O₂ + 2 H₂O", "free_energy_at_25_C_kJ_per_mol": {"ωB97M-V": 8.8, "PBE0-D3(BJ)": 10.8, "r²SCAN-D4": 6.9, "LC-ωPBE-D3(BJ)": 12.0, "CCSD(T)": 17.7, "ωB97M-V in C-PCM": -2.1}, "energy_without_thermal_terms_by_ωB97M-V_kJ_per_mol": -63.1, "centre": "Ge2", "centre's_charge": 0.66, "centre's_neighbours": [{"atoms": "Ge2–H4", "group": "H, which leaves", "length_ang": 1.538, "bond_order": 0.93, "charge": -0.12}, {"atoms": "Ge2–F1", "group": "F", "length_ang": 2.2, "bond_order": 0.24, "charge": -0.71, "hydrogen_bonds_accepted": 1, "angle_from_the_leaving_atom": 84}, {"atoms": "Ge2–Si3", "group": "SiH₃", "length_ang": 2.382, "bond_order": 0.97, "charge": 0.42, "angle_from_the_leaving_atom": 119}, {"atoms": "Ge2–O9", "group": "OH", "length_ang": 1.95, "bond_order": 0.54, "charge": -0.89, "hydrogen_bonds_accepted": 1, "angle_from_the_leaving_atom": 97}, {"atoms": "Ge2–H10", "group": "H", "length_ang": 1.534, "bond_order": 0.94, "charge": -0.11, "angle_from_the_leaving_atom": 117}]}], "net_reaction": {"about": "That bond's reaction with the neutral reagent, between separate molecules in the continuum with no explicit water, each at 1 mol/L but for water, which is pure. The path's own products may differ from these, as by taking up water. Against eight measured equilibria, ωB97M-V's net reactions are 28 kJ/mol (109%) too favourable for the four in which HF replaces a borate's OH, and 6 (47%) off on average for the rest.", "smiles": "OO + [F][GeH2][SiH3] >> O + [OH][GeH]([F])[SiH3]", "free_energy_at_25_C_kJ_per_mol": {"ωB97M-V": -377.6, "PBE0-D3(BJ)": -373.0, "r²SCAN-D4": -375.8, "LC-ωPBE-D3(BJ)": -378.1, "CCSD(T)": -388.0, "ωB97M-V in C-PCM": -372.7}, "energy_without_thermal_terms_by_ωB97M-V_kJ_per_mol": -393.0}, "other_saddles_or_held_points": {"about": "These are the structures' own B3LYP-D4 energies, with no thermal terms, above the reactants' complex. None is on the paths above.", "list": [{"between": ["the reactants' complex", "an adduct"], "is_a_saddle": false, "energy_kJ_per_mol": 2.8, "changing_bonds_ang": ["Ge–O 3.46"]}, {"between": ["the reactants' complex", "intermediate 2"], "is_a_saddle": false, "energy_kJ_per_mol": 7.0, "changing_bonds_ang": ["Ge–O 3.46"]}, {"between": ["the products' complex", "intermediate 2"], "is_a_saddle": true, "energy_kJ_per_mol": 73.5, "changing_bonds_ang": ["Ge–H 1.67", "H–O 1.35", "O–O 1.80"]}, {"between": ["the reactants' complex", "the products' complex"], "is_a_saddle": true, "energy_kJ_per_mol": 86.9, "changing_bonds_ang": ["Ge–H 1.69", "Ge–O 2.72", "H–O 1.24", "O–O 1.78"]}, {"between": ["the products' complex", "an adduct"], "is_a_saddle": true, "energy_kJ_per_mol": 87.1, "changing_bonds_ang": ["Ge–H 1.67", "Ge–O 2.67", "H–O 1.27", "O–O 1.78"]}]}, "starts_in_the_search": 7739, "series": ["Ge(SiH₃)–H, with H or F on the centre, in which what changes is the number of F groups on the centre", "GeH(SiH₃)F–H with each etchant"], "structures_ang": {"the separate cluster": ["F 1.905 1.291 0.300", "Ge 0.145 0.964 0.619", "Si -0.327 -1.035 -0.613", "H 0.090 0.849 2.152", "H -0.542 2.247 0.121", "H -0.121 -0.777 -2.059", "H 0.587 -2.111 -0.156", "H -1.736 -1.428 -0.363"], "the reactants' complex": ["F -0.640 -0.929 2.093", "Ge 0.050 0.691 2.588", "Si -0.927 2.304 1.113", "H -0.388 0.785 4.059", "O 0.280 -0.937 -1.046", "O 0.418 -2.109 -0.179", "O -2.295 -0.418 -1.052", "O 0.664 -1.909 -3.454", "O 2.428 0.493 -0.591", "H 1.564 0.456 2.462", "H -0.524 3.644 1.608", "H -0.438 2.107 -0.270", "H -2.403 2.172 1.169", "H 0.063 -1.777 0.670", "H -2.689 -1.080 -1.637", "H -1.306 -0.622 -1.061", "H 0.538 -1.542 -2.521", "H 1.621 -2.011 -3.552", "H 2.394 0.733 0.347", "H 1.590 -0.052 -0.746"], "held point 1": ["F -0.901 1.255 3.802", "Ge -0.252 0.596 2.231", "Si -0.946 2.226 0.623", "H -0.895 -0.799 2.165", "O 0.517 -1.065 -0.701", "O 0.733 -2.372 -0.083", "O -2.109 -0.852 -0.834", "O 0.908 -1.503 -3.273", "O 2.668 0.372 -0.252", "H 1.258 0.509 2.510", "H -0.366 1.927 -0.706", "H -2.427 2.242 0.549", "H -0.464 3.552 1.089", "H 0.398 -2.241 0.820", "H -2.285 -0.200 -1.526", "H -1.104 -0.915 -0.791", "H 0.076 -1.868 -3.607", "H 0.746 -1.354 -2.290", "H 2.607 0.674 0.666", "H 1.837 -0.183 -0.393"], "intermediate 1": ["F 1.824 1.464 1.289", "Ge 1.396 0.449 -0.452", "Si 0.684 -1.331 0.973", "H 0.492 1.631 -0.844", "O 0.818 -0.385 -2.196", "O 1.496 -1.654 -2.397", "O -2.520 1.219 0.335", "O -0.546 2.302 2.060", "O -1.832 -0.644 -1.686", "H 2.880 0.532 -0.851", "H 0.141 -2.489 0.214", "H 1.834 -1.811 1.785", "H -0.369 -0.853 1.904", "H 0.820 -2.309 -2.150", "H -1.760 1.521 0.878", "H -1.984 -1.551 -1.384", "H -2.166 0.576 -0.316", "H -0.708 1.943 2.945", "H 0.371 2.001 1.827", "H -0.871 -0.612 -1.935"], "saddle 1": ["F -1.272 -0.854 -1.542", "Ge 0.512 -1.443 -1.217", "Si 0.047 -2.476 0.898", "H 2.155 -1.044 -1.023", "O 0.191 1.692 -1.570", "O 1.216 0.290 -1.299", "O -0.712 2.188 0.878", "O -2.653 0.192 0.575", "O 1.918 1.172 1.294", "H 0.579 -2.279 -2.514", "H 1.118 -3.462 1.195", "H 0.041 -1.437 1.956", "H -1.266 -3.171 0.882", "H 0.915 2.302 -1.791", "H -2.236 -0.220 -0.210", "H -0.382 2.070 -0.064", "H -0.988 3.114 0.945", "H -2.046 0.938 0.780", "H 1.801 0.804 0.391", "H 1.062 1.623 1.436"], "the products' complex": ["F -1.061 -1.756 1.394", "Ge 0.009 0.066 1.514", "Si -1.856 0.902 0.284", "H 1.059 -1.817 0.615", "O 1.044 1.669 1.473", "O 1.300 -0.877 0.588", "O 1.493 2.430 -1.124", "O 1.194 -0.248 -2.070", "O -1.063 -2.941 -0.960", "H 0.064 -0.199 3.029", "H -1.772 2.369 0.058", "H -1.905 0.222 -1.036", "H -3.113 0.611 1.019", "H 1.874 1.569 1.965", "H 1.362 2.205 -0.169", "H 1.407 1.561 -1.570", "H 1.218 -0.525 -1.118", "H 0.264 -0.338 -2.329", "H -1.077 -2.488 -0.077", "H -0.441 -2.417 -1.487"], "intermediate 2": ["F 1.482 1.650 0.438", "Ge 0.827 -0.273 -0.407", "Si 3.119 -0.368 -1.049", "H -0.141 0.602 -1.220", "O -2.292 -2.258 -0.213", "O -2.892 -1.018 -0.652", "O -0.760 2.655 1.162", "O -2.510 0.593 1.485", "O 0.173 -1.997 -1.043", "H 0.426 -0.594 1.039", "H 3.435 -1.604 -1.816", "H 3.991 -0.343 0.156", "H 3.466 0.801 -1.900", "H -2.732 -0.409 0.122", "H 0.144 2.299 0.907", "H -0.624 3.134 1.993", "H -1.852 1.330 1.372", "H -2.148 0.045 2.198", "H -1.345 -2.182 -0.565", "H 0.234 -2.063 -2.008"]}, "run_times": ["search by a learned potential (OrbMol-v2) plus a model of solvation, 2 runs (12 to 20 atoms): 329 to 908 s each on 16 vCPUs (AMD EPYC).", "convergence of saddles, with the descents to their ends, by B3LYP-D4 in C-PCM water, in PySCF, 7 runs (20 atoms): 425 to 1,000 s each on 8 vCPUs (AMD EPYC).", "relaxation of the lowest candidates by B3LYP-D4 in C-PCM water, in PySCF, 4 runs (20 atoms): 221 to 273 s each on 8 vCPUs (AMD EPYC).", "vibrations by B3LYP-D4 in C-PCM water, in PySCF, 6 runs (20 atoms): 274 to 443 s each on 16 vCPUs (AMD EPYC).", "def2-TZVPD single points in PySCF, in four functionals in SMD water, and in ωB97M-V also in C-PCM and a vacuum, 15 runs (3 to 20 atoms): 18 to 546 s each on 4 vCPUs (AMD EPYC, Intel Xeon).", "search by a learned potential (OrbMol-v2) plus a model of solvation, 4 runs (3 to 9 atoms): 10 to 60 s each on 4 vCPUs (AMD EPYC).", "relaxation of the lowest candidates by B3LYP-D4 in C-PCM water, in PySCF, 5 runs (3 to 12 atoms): 17 to 139 s each on 4 vCPUs (AMD EPYC).", "vibrations by B3LYP-D4 in C-PCM water, in PySCF, 5 runs (3 to 12 atoms): 7 to 170 s each on 4 vCPUs (AMD EPYC, Intel Xeon)."]}